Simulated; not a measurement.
{"formula": "SmMnSi", "space_group": "P4/nmm", "property": "Bader charges", "method": {"name": "r²SCAN, with Bader's analysis of the density", "program": "our DFT code", "known_error": "In our tests on ten compounds of lanthanides with 4f in the core, our DFT code's charge on the lanthanide was 0.03 to 0.08 e higher than VASP's, and no other element's differed by more."}, "notes": ["A Bader charge is not an oxidation state: in a salt it's usually smaller, and in an alloy it also counts how the atoms share the space.", "Our own script averages the atoms' charges, and gives any maximum of the density on a bond between two like atoms of a non-metal or metalloid to those atoms.", "Electrons between the atoms, as in an electride, count as an atom's unless the density has a maximum there.", "The remaining notes are on the crystal's structure and ground state.", "Sm is calculated as trivalent, with its 4f electrons held in the core, so their moment and levels are left out. Its PAW file is pslibrary's, regenerated with an added f projector that was set by agreement with VASP.", "r²SCAN can give a metal moments that are too large, or that the real one lacks, and can choose the wrong order.", "r²SCAN's large moments on Mn made several metals' volumes over 5% too large in our tests."], "values": {"mean_charges_e": {"Sm": 1.26, "Mn": 0.36, "Si": -1.62}, "mean_basin_volumes_Å3": {"Sm": 21.2, "Mn": 14.1, "Si": 25.5}}, "structure": {"origin_choice": 2, "cell": {"a": 4.083, "c": 7.294}, "sites": [["Sm", "2c", 0.25, 0.25, 0.347], ["Mn", "2a", 0.75, 0.25, 0], ["Si", "2c", 0.25, 0.25, 0.7863]], "relaxed_in": "r²SCAN", "starting_structure": "a calculated one from the Materials Project"}, "ground_state": {"method": "r²SCAN", "program": "our DFT code", "energy_above_hull_meV_per_atom": 0, "magnetic_order_without_4f_moments": "antiferromagnetic"}, "run_times": {"this_property": ["Our DFT code, r²SCAN single point with Bader charges (6 atoms, 720 k-points, spin-polarised): 29 s on 4 vCPUs (AMD EPYC)."]}}